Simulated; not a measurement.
{"formula": "YCuW2O8", "space_group": "P-1", "property": "point defect", "of": {"defect": "Zr on Y's site"}, "method": {"name": "r²SCAN supercell at one k-point, searched from several starting structures in PBEsol, corrected for its size, and set against HSE06's band edges", "program": "VASP 6.6.1, with our DFT code for the band edges and the permittivity, and pydefect 0.10.1 for the correction"}, "notes": ["Charges from +2 to −3 were calculated, in a supercell of 72 atoms whose images lie 10.0 Å apart. There, at one mean-value k-point, away from Γ, VASP relaxed 20 defect structures with PBEsol, and then, with r²SCAN, the best at each charge that the defect held. A relaxation stops, often at its first step in the second functional, once it is predicted to gain under 4 meV more in the first or 8 meV in the second, and that gain is counted. One that runs out of steps may have up to 50 meV left. The size correction (after Kumagai and Oba) uses a static permittivity of 12 to 23 by axis.", "O₂ is taken as no richer than at 1000 K and 1 bar, and all else is at 0 K.", "The remaining notes are on the crystal's structure and ground state.", "A real form can lie above another if it is made at high pressure or temperature. DFT can also misrank two forms, as r²SCAN puts rutile above anatase, and hcp Co above bcc.", "r²SCAN binds monovalent Cu in oxides too weakly against divalent Cu and the metal, by about 0.1 eV for each Cu atom in our test against measurement. So it makes Cu₂O unstable against CuO and Cu, though the real one is stable.", "r²SCAN puts Cu's and Ag's filled d levels too high, so such a compound's gap is typically 0.8 to 1.5 eV too narrow, and can close."], "caution": "Some of these results are doubtful; see the notes after them.", "values": {"host_band_gap_eV": 2.36, "stable_charges": [1, 0], "further_charges_may_be_stable": true, "transition_levels": [{"charges": "+1/0", "above_valence_band_eV": 1.68, "below_conduction_band_eV": 0.68, "kind": "electron localised at the defect"}], "formation_energy_with_fermi_level_at_valence_band_top_eV": {"+2": 0.45, "+1": 0.14, "0": 1.83, "-2": 7.32}, "formation_energy_with_fermi_level_in_mid_gap_eV": 1.32, "growth_for_these_energies": {"favours_the_defect": "most", "chemical_potentials_from_elements_at_0_K_eV": {"Zr": -8.14, "Y": -8.16}, "in_equilibrium_with": ["the phases into which the crystal would decompose, in its place", "elemental Cu", "solid CuO from the Materials Project", "solid WO₃ from the Materials Project", "solid Y₅CuW₈O₃₂ (structure by analogy)", "solid ZrO₂ from the Materials Project"]}, "unpaired_electrons": {"+1": 0, "0": 1}, "capture_of_a_carrier": {"charge_before": 0, "captures": "hole", "zero_phonon_line_eV": 1.68, "relaxation_energy_eV": 0.55, "mean_phonon_energy_meV": 69, "huang_rhys_factor": 7.9, "classical_barrier_to_nonradiative_capture_eV": 0.59, "emission_peak_if_radiative_eV": 1.13, "emission_width_at_300_K_eV": 0.49}}, "structure": {"cell": {"a": 4.999, "b": 6.013, "c": 6.038, "alpha": 109.62, "beta": 91.91, "gamma": 113.13}, "sites": [["Y", "1a", 0, 0, 0], ["Cu", "1f", 0.5, 0, 0.5], ["W", "2i", 0.2439, 0.4799, 0.6714], ["O", "2i", 0.007, 0.255, 0.7868], ["O", "2i", 0.0323, 0.6935, 0.6685], ["O", "2i", 0.457, 0.2958, 0.5242], ["O", "2i", 0.4906, 0.2662, 0.0717]], "relaxed_in": "r²SCAN", "starting_structure": "a calculated one from the Materials Project"}, "ground_state": {"method": "r²SCAN", "program": "our DFT code", "energy_above_hull_meV_per_atom": 21, "magnetic_order": "none"}, "notes_on_the_results": {"notes": ["Aligned by the mean electrostatic potential, HSE06's valence-band top lies 0.74 eV below r²SCAN's, and its conduction-band bottom 0.34 eV above r²SCAN's, whose gap is 1.28 eV with the supercell's settings. These values leave out spin–orbit coupling, which narrows the ground state's gap by 0.03 eV. Unless it is said below, a deep level stays put while those edges move, so its depth changes by that edge's shift.", "At the level (+1/0) the electron is localised on a single W (one with 6 O neighbours). Its energy is taken from the orbital that it fills, in the distorted cell with that orbital empty, since r²SCAN would spread it out, and moves with the conduction-band bottom from r²SCAN to HSE06. It isn't known whether the defect can turn negative, since no starting structure put a second electron into the first one's distortion.", "At a charge of +1, it has 6 O at 2.10 to 2.17 Å, where Y had 6 O at 2.27 to 2.30 Å. At a charge of 0 the defect has the localised electron. 55% of its orbital is on one W, with 10% on one Zr nearby. The W's 6 bonds to O, of 1.78 to 2.25 Å, change by between −0.08 and +0.09 Å.", "These energies put the crystal 21 meV per atom above its competing phases of other formulas, which is within the functional's error, so it is taken as level with them, which narrows the chemical potentials' range or fixes them.", "At a charge of 0 the defect can capture a hole from the valence-band top, which frees 1.68 eV. The atoms then move, by 2.2 amu^½ Å in mass-weighted distance, and give 0.55 eV to phonons, so the emission peaks at 1.13 eV. Of that relaxation, 0.24 eV is the correction for the cell's size, mostly for the ions' polarisation beyond it. The motion and its forces are only those within the cell. By the forces that set off that motion, the phonons' mean energy is 69 meV, and so the Huang–Rhys factor is 7.9. That makes the band 0.46 eV wide at half its height in the cold, and 0.49 eV at 300 K. The two states' parabolas cross 0.59 eV up, which is the classical barrier to capture without light. Any error in HSE06's gap passes into these energies. Stiff modes rule the phonons' mean energy, so the Huang–Rhys factor is a lower bound. The hole is taken from its band's edge, though by this method it first traps itself in this crystal, by 0.26 eV, which would lower the zero-phonon line by as much. In our tests in GaN, this method's emission peaks were 0.15 to 0.9 eV too low.", "Where Zr has a partly filled d or f shell, its levels are less sure, since r²SCAN misplaces such a shell. At a charge of −1 the extra electrons spread widely from each of the search's usual starting structures that settled in PBEsol, whose conduction band lies too low. So four distorted starting structures were relaxed again at a k-point where that band lies 0.19 eV higher. None gave a settled structure with those electrons localised in the gap. A DX centre isn't ruled out.", "By this method an electron also traps itself in the perfect crystal, by 0.24 eV, so no more than the rest of its depth binds it to the defect.", "These numbers aren't settled, and are only for information. With the Fermi level at the valence-band top, the formation energy came out at 4.67 eV at a charge of −1.", "With the Fermi level at the valence-band top, the formation energy is 10.10 eV at a charge of −3. By these runs that charge is never stable, and in a larger cell the defect may not keep it.", "At a charge of +2 and −2, where it isn't stable, the last carriers may be the band's own, which only so small a cell holds near the defect. Only the nearest neighbours are listed, so longer bonds may be left out.", "The remaining notes are on the crystal's structure and ground state.", "Another structure of this formula, a measured one (COD 2002699) in space group P2/c, lies 6 meV per atom below the crystal."], "on_the_method": {"known_error": "Twenty donors' levels were 0.15 eV from measured ones on average, but the seven deeper than 0.1 eV were 0.4 off and the worst 1.4; formation energies were 0.5 eV off for Schottky and Frenkel pairs, nearly all in halides, and a like calculation of neutral oxygen vacancies was 0.8 eV off."}}, "run_times": {"this_property": ["Our DFT code, r²SCAN single point (12 atoms, 64 k-points): 11 s on 4 vCPUs (Intel Xeon).", "Our DFT code, HSE06 single point with band energies (12 atoms, 120 k-points, bands at 4 k-points): 2.4 min on 16 vCPUs (Intel Xeon).", "Our DFT code, r²SCAN single point with band energies (12 atoms, 150 k-points, bands at 4 k-points): 19 s on 4 vCPUs (Intel Xeon).", "Our DFT code, r²SCAN DFPT Γ-point phonons, permittivity and Born charges with their ground state (12 atoms, 120 k-points, further k-points of its own for the field's response): 53 s on 16 vCPUs (AMD EPYC).", "pydefect, finite-size charge corrections, 31 runs: 2 to 4 s each on 4 vCPUs, summing to 76 s.", "Its runs, timed or not, include those on the perfect crystal, and any on an element, but not those behind its hull of competing phases."]}}